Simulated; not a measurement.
{"step": "Mo(cyclo[CCHCHCHCHCH])* → Mo* + cyclo[CCHCHCHCHCH]*", "face": "β-Mo₂N(001)", "about": "Part of a network of reactions for the thermal atomic layer deposition of Mo2N on itself. The slab was cut from the crystal at rev-vdW-DF2's lattice (a = 4.244, c = 7.987 Å), and is 10.3 Å thick, with its lowest 67% of atoms held and Mo and N outermost. In rev-vdW-DF2 it had the lowest surface energy of 12 endings with the film's own formula, of 8 low-index faces that aren't polar, each in its smallest cell. In rev-vdW-DF2's tests of this slab with Cl, CO and an adatom, a finer k-mesh than the energies' moved an energy of adsorption by up to 0.03 eV (1.3%), a wider cell (where the site was the same) by 0.01 eV (0.4%), and more held layers by 0.01 eV (0.6%), where the percentages are of those energies' mean size. In rev-vdW-DF2 3.5% of the bulk crystal's phonon modes are imaginary, down to 125i cm⁻¹, so it may distort, though this slab didn't. By that functional's static energies this ending would take up more N wherever the film is stable, so a lone fragment here binds to a face that would probably be partly covered. Vibrations are taken on a rigid slab, so by the reduced mass the stretch of a bond to one of its N, other than H's, can be a quarter or more too low. The film is taken to be this form of the crystal, though it may grow in another, or be amorphous.", "method": "Plane-wave PAW DFT in our DFT code. rev-vdW-DF2 made the structures and vibrations, from starts that learned potentials proposed, and r²SCAN+rVV10, optB88-vdW and RPBE are single points on those structures. optB88-vdW is close kin to rev-vdW-DF2, so their agreement shows little, and RPBE has no dispersion, so it binds large fragments too weakly. A star marks what is adsorbed. Each fragment is alone in its cell on a clean face, where a film that grows is crowded and rough. Energies are electronic, with no zero-point energy unless they say so. The slab is Mo72N36, with its lowest 72 atoms held, in a cell of 1.08 nm² by 30 Å, with a dipole correction. Its k-mesh is 2×2 shifted for structures and 3×3 shifted for energies, which are extrapolated from a Gaussian smearing of 0.2 eV. Each energy had a search for lower electronic states. rev-vdW-DF2's also tested for a magnet, and the other methods have spin only where it found one. Wavenumbers are with the slab held still, so by the reduced mass the stretch of a bond to one of its atoms is too low, by up to about half where that atom is much the lighter. Reactants and products are each at their lowest found, and apart, from runs that aren't among those timed here. Atoms count as bonded within 1.22 times the sum of their covalent radii plus 0.1 Å, and hollows of different stacking aren't told apart.", "search": "The learned potential PET-MAD began 32 scans, and refined the lowest, which it also tried at 24 other places. Another learned potential climbed from 32 copies of the lowest tops. DFT tried 4 of the lowest paths, and a lower one may exist. Moves between sites and conformers are taken to be faster than the step. One calculator jumped between all these structures, which is the likely cause of any warning on its trajectory's energy.", "known_errors": ["Against 15 barriers of small molecules on Ru, Rh, Ir and NiAl, derived from measurements (three are those of functionals that match molecular beams, one of them RPBE), the mean absolute error was 0.41 eV (46% of the mean size) in rev-vdW-DF2, 0.50 (55%) in r²SCAN+rVV10, 0.35 (39%) in optB88-vdW and 0.16 (18%) in RPBE. On average rev-vdW-DF2 put the 7 from the gas 0.56 eV (77%) too low, the 5 splittings on the surface 0.29 eV (31%) too low and the 3 recombinations 0.28 eV (22%) too high. In rev-vdW-DF2, 29 differences between them of over 0.2 eV (0.87 on average) were 58% off, and 86% had the right sign. So rev-vdW-DF2 missed our pass mark (0.2 eV and 25%, with differences under 50% off and 85% right in sign). RPBE met it. Trends between faces are barely tested. No measured case had a halogen, a precursor or a large ligand, or was on Mo or a silicide.", "In all 26 whole reactions that were checked against tabulated enthalpies (of metal halides, carbonyls and RuO₄), all four methods put the way from the gaseous precursor to the film too far uphill, by a mean 1.6 to 1.9 eV a molecule (47% to 57% of the mean size). Their spread doesn't show this error, and how it's shared among the steps is unknown.", "A random 162 steps were searched again on PET-MAD alone, about three times as hard and from another seed. In rev-vdW-DF2 its top was over 0.1 eV lower (about 14% of a typical barrier) in 24, and that much higher in 11. Only 10 of the lower ones were converged saddles that lead to the products, and those were at most 0.5 eV lower.", "As a test of the program alone, VASP made r²SCAN+rVV10 single points on the same structures for 1099 steps of smaller fragments without spin. Its barriers differed from our DFT code's by a mean 0.004 eV (0.6% of their mean size), and by at most 0.03."], "outcome": "The top is a saddle that was converged on DFT's forces, with a negative curvature along its mode. DFT relaxations from its two sides gave the structures before and after it. Those could stop at 0.05 eV/Å, so either may be a shelf and no true minimum.", "top_above_the_reactants_eV": {"rev-vdW-DF2": 0.84, "r²SCAN+rVV10": 0.9, "optB88-vdW": 0.77, "RPBE": 1.37, "range": "0.60 eV, 62% of their mean size (0.13 eV without RPBE)"}, "reaction_energy_eV": {"rev-vdW-DF2": 0.25, "r²SCAN+rVV10": 0.38, "optB88-vdW": 0.21, "RPBE": 0.61, "range": "0.40 eV, 110% of their mean size (0.17 eV without RPBE)", "signs": "agree"}, "rates": {"about": "By transition-state theory, at kT/h over the highest in free energy of the top and the two sides, with no tunnelling, diffusion or count of equivalent paths. Where two fragments meet, a constant is per site, and is to be multiplied by both coverages. The adsorbate's atoms vibrate harmonically on a rigid slab, with imaginary modes and those under 50 cm⁻¹ raised to that, which understates the entropy of what is loosely bound.", "°C": [200, 300, 400], "forward": {"rev-vdW-DF2_zero_point_change_to_the_top_eV": -0.07, "rev-vdW-DF2_prefactor_over_the_top_at_300_°C_per_s": "6.2e+12", "log10_rate_constant_per_s": {"rev-vdW-DF2": [4.5, 6.0, 7.1], "r²SCAN+rVV10": [3.9, 5.5, 6.6], "optB88-vdW": [5.2, 6.6, 7.6], "RPBE": [-1.2, 1.3, 3.1], "range": [6.4, 5.3, 4.5], "range_without_RPBE": [1.3, 1.1, 1.0]}}, "backward": {"rev-vdW-DF2_zero_point_change_to_the_top_eV": 0.0, "rev-vdW-DF2_prefactor_over_the_top_at_300_°C_per_s": "4.0e+12", "log10_rate_constant_per_s": {"rev-vdW-DF2": [6.3, 7.4, 8.2], "r²SCAN+rVV10": [7.0, 8.0, 8.7], "optB88-vdW": [6.6, 7.7, 8.4], "RPBE": [4.4, 5.9, 6.9], "range": [2.6, 2.1, 1.8], "range_without_RPBE": [0.7, 0.6, 0.5]}}}, "in_rev-vdW-DF2": {"apart": {"Mo(cyclo[CCHCHCHCHCH])*": "Mo to 4 Mo; C to 1 Mo", "Mo*": "Mo to 5 Mo", "cyclo[CCHCHCHCHCH]*": "C to 2 Mo (×2); H to 1 Mo; C to 1 Mo (×2)"}, "along_the_path": {"before": {"eV_against_the_top_on_the_structures_mesh": -0.42, "parting_Mo1–C2_Å": 2.12, "bonded": "Mo to 4 Mo; C to 1 Mo (×6)"}, "top": {"eV_against_the_top_on_the_structures_mesh": 0.0, "parting_Mo1–C2_Å": 2.8, "bonded": "Mo to 5 Mo; C to 1 Mo (×4)"}, "after": {"eV_against_the_top_on_the_structures_mesh": -0.07, "parting_Mo1–C2_Å": 3.29, "bonded": "Mo to 5 Mo; C to 1 Mo (×4)"}}, "at_the_top": {"bonds_to_the_slab_Å": {"Mo1–Mo(s)": [2.42, 2.54, 2.55, 2.83, 3.46], "C2–Mo(s)": [2.08], "C3–Mo(s)": [2.44], "C7–Mo(s)": [2.39], "C11–Mo(s)": [2.43]}, "own_bonds_Å": {"C2–C3": 1.47, "C3–C5": 1.39, "C5–C7": 1.45, "C7–C9": 1.45, "C2–C11": 1.47, "C9–C11": 1.39}, "bader_charge_e": -0.79, "bader_charges_e": {"Mo1": 0.06, "C2": -0.4, "C3": -0.16, "C5": -0.07, "C7": -0.18, "C9": -0.07, "C11": -0.16}, "work_function_eV": {"clean": 4.15, "with_it": 3.74}, "d_band_centre_of_the_bonded_atoms_when_clean_eV": -0.32, "largest_move_of_a_slab_atom_Å": 0.22, "wavenumbers_cm-1": "64i 99 99 115 149 187 209 259 322 403 460 554 582 629 703 728 761 884 889 914 936 972 999 1099 1122 1163 1296 1351 1353 1414 1490 3039 3048 3049 3064 3067", "structure_Å": "Mo1 0.00 0.00 1.30; C2 -1.98 -1.96 1.57; C3 -1.59 -3.32 2.00; H4 -0.54 -3.52 2.26; C5 -2.56 -4.28 2.23; H6 -2.28 -5.27 2.58; C7 -3.97 -3.96 2.06; H8 -4.68 -4.68 2.48; C9 -4.28 -2.56 2.23; H10 -5.28 -2.27 2.59; C11 -3.32 -1.58 2.01; H12 -3.53 -0.53 2.27; Mo(s) 0.31 0.30 -2.13; Mo(s) 1.69 1.67 -0.24; Mo(s) -1.30 -1.29 -0.28; Mo(s) -1.19 1.67 -0.22; Mo(s) 1.65 -1.20 -0.22; Mo(s) -1.38 -4.31 -0.22; Mo(s) -4.29 -4.29 -0.29; Mo(s) -4.30 -1.39 -0.21"}}, "run_times": ["a search for a fragment's poses with the learned potential PET-MAD (120 atoms): 762 s on 16 vCPUs (Intel Xeon).", "a search for a step's saddles with the learned potential PET-MAD (120 atoms): 2,707 s on 16 vCPUs (Intel Xeon).", "rev-vdW-DF2 search for a saddle and its ends in our DFT code, with the learned potential PET-MAD choosing the steps, 2 runs (120 atoms): 742 to 1,326 s each on 16 vCPUs (AMD EPYC).", "rev-vdW-DF2 relaxation of a slab in our DFT code (108 atoms): 56 s on 16 vCPUs (AMD EPYC).", "rev-vdW-DF2 single point on a slab in our DFT code, with a search for lower electronic states, 3 runs (108 to 120 atoms): 44 to 733 s each on 16 vCPUs (AMD EPYC, Intel Xeon).", "r²SCAN+rVV10 single point on a slab in our DFT code, with a search for lower electronic states, 2 runs (108 to 120 atoms): 206 to 507 s each on 16 vCPUs (AMD EPYC, Intel Xeon).", "optB88-vdW single point on a slab in our DFT code, with a search for lower electronic states, 2 runs (108 to 120 atoms): 107 to 192 s each on 16 vCPUs (Intel Xeon).", "RPBE single point on a slab in our DFT code, with a search for lower electronic states, 2 runs (108 to 120 atoms): 61 to 96 s each on 16 vCPUs (AMD EPYC, Intel Xeon).", "searches for saddles and their ends with a learned potential, and not DFT (120 atoms): 28 s on one shared H100.", "rev-vdW-DF2 force constants of an adsorbate by finite differences in our DFT code, 2 runs (120 atoms): 1,232 to 2,072 s each on 16 vCPUs (Intel Xeon)."]}